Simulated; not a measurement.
{"formula": "ScRh", "space_group": "Pm-3m", "property": "relaxed structure and ground state", "method": {"name": "r²SCAN", "program": "dft", "in_general": "The crystal is relaxed with density functional theory in a plane-wave PAW code, using r²SCAN, a meta-GGA functional, with spin. DFT starts from a learned potential's guess (PET-MAD or PET-OMat) where that lies near the starting structure, and from the starting structure too where the guess goes far. A few collinear magnetic orders are tried wherever a moment survives, and the relaxation keeps the starting symmetry unless such an order lowers it. All this is at 0 K, for perfectly ordered crystals, without zero-point energy, spin–orbit coupling, a Hubbard U or long-range dispersion forces."}, "values": {"volume_Å3_per_atom": 16.54, "density_g_per_cm3": 7.42, "formation_energy_eV_per_atom": -1.075, "cohesive_energy_eV_per_atom": 5.81, "band_gap_eV": 0.0, "magnetic_order": "none"}, "structure": {"cell": {"a": 3.21}, "sites": [["Sc", "1a", 0, 0, 0], ["Rh", "1b", 0.5, 0.5, 0.5]], "relaxed_in": "r²SCAN", "starting_structure": "a measured one from the Crystallography Open Database", "before_relaxation": {"space_group": "Pm-3m", "cell": {"a": 3.204}, "sites": [["Sc", "1a", 0, 0, 0], ["Rh", "1b", 0.5, 0.5, 0.5]]}}, "measured": ["Measured at an unlisted temperature: a = 3.204 Å (Dwight et al., Acta Crystallographica 18, 835, 1965; COD 2310892). The relaxed volume is 0.6% larger."], "notes_on_the_results": {"notes": ["Relaxed ScRh: space group Pm-3m, 2 atoms in the primitive cell, 16.54 Å³ per atom, 7.42 g/cm³", "Neighbours: Sc has 8 Rh at 2.78 Å and 6 Sc at 3.21 Å. Rh has 8 Sc at 2.78 Å and 6 Rh at 3.21 Å.", "Formation energy: −1.075 eV per atom, from hcp Sc (space group P6_3/mmc, ferromagnetic in r²SCAN, unlike the real metal; the moments lower it by about 40 meV per atom) and fcc Rh (space group Fm-3m).", "Cohesive energy: 5.81 eV per atom, from free atoms. The elements' own are Sc 4.03, Rh 5.44. The calculated values leave out spin–orbit coupling.", "Magnetism: no moments. No lower state came from starting with parallel spins.", "Band gap (r²SCAN): none, so it is a metal. Its electrons could fill whole bands, but these overlap the next by at least 1.16 eV. The density of states at the Fermi level, averaged over about 0.1 eV, is 0.27 per eV per atom."]}, "run_times": {"this_calculation": ["r²SCAN single point, 4 runs (2 atoms): from 4 s (1,458 k-points, spin-polarised, light settings) to 6 s (256 k-points, spin-polarised) on 4 vCPUs (Intel Xeon), summing to 19 s.", "r²SCAN relaxation, 2 runs (2 atoms): 6 s (2,916 k-points, 5 steps) and 8 s (6,912 k-points, 4 steps) on 4 vCPUs (Intel Xeon).", "r²SCAN single point with band energies (2 atoms, 1,372 k-points, bands at 231 k-points): 5 s on 4 vCPUs (Intel Xeon).", "Together these used 2.5 vCPU-minutes."]}}